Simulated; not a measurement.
{"formula": "Eu2O2(SO4)", "space_group": "C2/c", "property": "sound speeds, the Debye temperature, and rough estimates of the thermal conductivity", "method": {"name": "Christoffel's equation for sound, starting from the crystal as relaxed in optB86b-vdW", "program": "VASP 6.6.1", "in_general": "The elastic constants, from strained cells in the ground state's own method, give the speeds and the Debye temperature. Cahill's model gives the conductivity of a glass, and Slack's formula a rough one for the crystal, with no scattering calculated and the anharmonicity guessed from Poisson's ratio. In our test on 51 measured crystals, with r²SCAN's elastic constants, Slack's was typically off by a factor of 2.6, either way. The ground state's own program gives the stresses. Our own scripts fit the elastic constants to them, and apply the published formulas.", "caveats": ["The ground state's runs didn't search the filling of the open d or f shell, so a state of lower energy, perhaps with a gap, may have been missed."]}, "values": {"longitudinal_sound_speed_of_a_polycrystal_in_km/s": null, "shear_sound_speed_of_a_polycrystal_in_km/s": null, "Debye_mean_of_the_sound_speeds_in_km/s": null, "highest_sound_speed_in_any_direction_in_km/s": null, "lowest_sound_speed_in_any_direction_in_km/s": null, "acoustic_impedance_of_a_polycrystal_in_MRayl": null, "Debye_temperature_from_the_elastic_constants_in_K": null, "least_lattice_thermal_conductivity_at_300_K_by_Cahill's_model_in_W/(m_K)": null, "lattice_thermal_conductivity_at_300_K_by_Slack's_formula_in_W/(m_K)": null}, "structure": {"cell": {"a": 13.654, "b": 4.222, "c": 8.187, "beta": 107.84}, "sites": [["Eu", "8f", 0.1696, 0.0098, 0.0843], ["S", "4e", 0, 0.4452, 0.25], ["O", "8f", 0.001, 0.2361, 0.3986], ["O", "8f", 0.0945, 0.3571, 0.7966], ["O", "8f", 0.2449, 0.4809, 0.6225]], "relaxed_in": "optB86b-vdW", "starting_structure": "a measured one from the Crystallography Open Database"}, "notes_on_the_results": {"notes": ["Sound, from the elastic constants by VASP's optB86b-vdW: not settled, since a strained cell's calculation failed."]}, "run_times": {"this_calculation": ["The learned potential PET-OMat, finite-difference Hessian to precondition DFT's relaxation, 7 runs (18 atoms): 10 to 12 s each on 4 vCPUs (AMD EPYC), summing to 76 s.", "VASP, optB86b-vdW relaxation in a fixed cell for the elastic constants, 6 runs (18 atoms, 1,008 k-points, spin-polarised): from 96 min (3 steps) to 8.6 h (4 steps) on 32 vCPUs, summing to 30 h.", "VASP, optB86b-vdW relaxation in a fixed cell for the elastic constants, unfinished (18 atoms, 1,008 k-points, spin-polarised): 11 h on 32 vCPUs (AMD EPYC).", "Together these used 1305 vCPU-hours."]}}